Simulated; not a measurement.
{"formula": "K2MgCl4", "space_group": "I4/mmm", "property": "surface energy and band edges", "of": {"face": "(1 0 3)", "termination": "half a plane of Cl, with K at 1.51 Å beneath it as cut"}, "method": {"name": "r²SCAN+rVV10 on a slab", "program": "our DFT code"}, "notes": ["The cut leaves half of one plane on each side, and a face that ends in a whole plane can have very different values.", "The cut breaks 17.2 K–Cl (3.06 to 3.48 Å) and 3.8 Mg–Cl (2.45 to 2.50 Å) bonds per nm², for the two new faces together.", "The slab is bare and stoichiometric. A learned potential (PET-OMat) chose its cut and starting positions, from which r²SCAN+rVV10 relaxed it, with its middle held.", "The remaining notes are on the crystal's structure and ground state.", "The gap of a halide in r²SCAN+rVV10 is typically 25 to 35% too narrow, by our tests."], "caution": "Some of these results are doubtful; see the notes after them.", "structure": {"cell": {"a": 4.896, "c": 15.502}, "sites": [["K", "4e", 0, 0, 0.3583], ["Mg", "2a", 0, 0, 0], ["Cl", "4c", 0, 0.5, 0], ["Cl", "4e", 0, 0, 0.1612]], "relaxed_in": "r²SCAN+rVV10", "starting_structure": "a calculated one from the Materials Project", "slab": {"atoms": 56, "thickness_A": 14.2, "surface_cell": {"a": 9.79, "b": 10.95, "gamma": 102.9}}}, "values": {"surface_energy_J_per_m2": null, "ionisation_energy_eV": null, "electron_affinity_eV": null}, "ground_state": {"method": "r²SCAN+rVV10", "program": "our DFT code", "energy_above_hull_meV_per_atom": 14, "magnetic_order": "none"}, "notes_on_the_results": {"notes": ["More than 3.5 Å below the face, neighbouring atoms move 0.5 Å against each other as the slab relaxes, so it may no longer be a piece of this crystal. So its figures are unreliable, and none is given as a value.", "The remaining notes are on the crystal's structure and ground state.", "Only estimates put some other structures of this formula higher, so one may still be lower. They rest partly on a stored DFT result in ABINIT's r²SCAN, shifted by a fit to the scale of our DFT code's r²SCAN+rVV10, and partly on a structure that a learned potential relaxed, and DFT didn't."], "on_the_method": {"known_error": "None applies, since it gives no value."}}, "run_times": {"this_property": ["The learned potential PET-OMat, first guess at the structure, which DFT may not use (7 atoms): 7 s on 4 vCPUs (Intel Xeon).", "The learned potential PET-OMat, screening and relaxations of candidate slabs, 3 runs (at most 128 atoms): from 89 s (1 face) to 6.6 min (14 faces) on 16 vCPUs (AMD EPYC), summing to 9.6 min.", "Our DFT code, r²SCAN+rVV10 relaxation in a fixed cell (14 atoms, 16 k-points, cell with vacuum, 5 steps): 24 s on 4 vCPUs (Intel Xeon).", "Our DFT code, r²SCAN+rVV10 relaxation in a fixed cell, 6 runs (cell with vacuum): from 5 s (21 atoms, 16 k-points, 3 steps) to 74 s (84 atoms, 4 k-points, 6 steps) on 16 vCPUs, summing to 3.7 min.", "Our DFT code, r²SCAN+rVV10 single point, 6 runs: from 9 s (7 atoms, 100 k-points) to 19 s (21 atoms, 25 k-points, cell with vacuum) on 4 vCPUs (Intel Xeon), summing to 81 s.", "Our DFT code, r²SCAN+rVV10 single point, 6 runs (cell with vacuum): from 20 s (70 atoms, 9 k-points) to 54 s (84 atoms, 6 k-points) on 16 vCPUs, summing to 3.8 min.", "Our DFT code, r²SCAN+rVV10 single point with band energies, 3 runs (cell with vacuum): from 9 s (21 atoms, 25 k-points, bands at 17 k-points) to 56 s (84 atoms, 6 k-points, bands at 14 k-points) on 16 vCPUs, summing to 2.0 min.", "Our DFT code, r²SCAN+rVV10 single point with band energies, 2 runs (7 atoms, bands at 1 k-point): 6 s (32 k-points) and 8 s (75 k-points) on 4 vCPUs (Intel Xeon).", "Our DFT code, HSE06 single point with band energies (7 atoms, 32 k-points, bands at 1 k-point): 8 s on 16 vCPUs (Intel Xeon).", "Our DFT code, HSE06 single point, 2 runs (cell with vacuum): 6 s (14 atoms, 9 k-points) and 1.8 min (42 atoms, 4 k-points) on 16 vCPUs.", "Together these used 5.8 vCPU-hours.", "These runs were for 4 cuts of its faces together."]}}